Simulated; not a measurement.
{"formula": "LaSi2P6", "space_group": "Cmc2_1", "property": "relaxed structure and formation energy", "method": {"name": "r²SCAN", "program": "dft", "known_error": "On compounds other than oxides and halides in our tests, it missed measured formation enthalpies by 0.06 eV per atom and volumes by 1.6% on average. Its competing phases and elements may have used any of our builds. Put on one zero, their energies agreed within 0.13 meV per atom in nine of ten, but about one magnetic run in fifty ended in another state."}, "notes": ["A learned potential took the relaxation's first steps, and DFT finished it. No distortion of lower symmetry was looked for, except any that an order of spins or orbitals brings, so the crystal may be unstable against one.", "The hull is built from a list of measured and predicted phases of these elements, in the same method. Most of those were relaxed by a learned potential and then loosely by DFT, which in a few left the potential's cell as it was.", "A label such as La1 counts that element's sites, in the structure's order.", "The formation energy is relative to double hcp La, diamond Si and black P (measured enthalpies usually start from red P or else from white P, which lies higher).", "Our list of phases has no other structure of this formula, so none was compared."], "structure": {"cell": {"a": 10.183, "b": 28.373, "c": 10.474}, "sites": [["La", "4a", 0, 0.0413, 0], ["La", "4a", 0, 0.234, 0.4611], ["La", "4a", 0, 0.31, 0.9804], ["La", "4a", 0, 0.4187, 0.575], ["Si", "8b", 0.1608, 0.0807, 0.3981], ["Si", "8b", 0.1707, 0.4336, 0.2164], ["Si", "8b", 0.1712, 0.1785, 0.1899], ["Si", "8b", 0.1772, 0.1649, 0.8569], ["P", "4a", 0, 0.0429, 0.2981], ["P", "4a", 0, 0.0774, 0.7182], ["P", "4a", 0, 0.1554, 0.7239], ["P", "4a", 0, 0.2267, 0.1732], ["P", "4a", 0, 0.3173, 0.6979], ["P", "4a", 0, 0.3455, 0.3666], ["P", "4a", 0, 0.4257, 0.9362], ["P", "4a", 0, 0.4683, 0.113], ["P", "8b", 0.1537, 0.0478, 0.5964], ["P", "8b", 0.1553, 0.3547, 0.223], ["P", "8b", 0.1604, 0.458, 0.8238], ["P", "8b", 0.1653, 0.2669, 0.6898], ["P", "8b", 0.1995, 0.4707, 0.4014], ["P", "8b", 0.2035, 0.156, 0.3953], ["P", "8b", 0.2053, 0.1233, 0.0386], ["P", "8b", 0.2063, 0.2415, 0.8851]], "relaxed_in": "r²SCAN", "before_relaxation": {"source": "a calculated one from the Materials Project", "space_group": "Cmc2_1", "cell": {"a": 10.202, "b": 28.345, "c": 10.46}, "sites": [["La", "4a", 0, 0.0413, 0], ["La", "4a", 0, 0.2341, 0.4613], ["La", "4a", 0, 0.3102, 0.98], ["La", "4a", 0, 0.4189, 0.5754], ["Si", "8b", 0.1608, 0.0806, 0.3983], ["Si", "8b", 0.1706, 0.4336, 0.2173], ["Si", "8b", 0.1716, 0.1783, 0.1906], ["Si", "8b", 0.1775, 0.165, 0.8573], ["P", "4a", 0, 0.0422, 0.2974], ["P", "4a", 0, 0.0776, 0.7195], ["P", "4a", 0, 0.1561, 0.7227], ["P", "4a", 0, 0.2268, 0.1724], ["P", "4a", 0, 0.3176, 0.6965], ["P", "4a", 0, 0.3453, 0.368], ["P", "4a", 0, 0.4252, 0.9367], ["P", "4a", 0, 0.469, 0.1131], ["P", "8b", 0.1532, 0.047, 0.5968], ["P", "8b", 0.1545, 0.3542, 0.2219], ["P", "8b", 0.1597, 0.4581, 0.8228], ["P", "8b", 0.1652, 0.2667, 0.6902], ["P", "8b", 0.2004, 0.4707, 0.404], ["P", "8b", 0.2043, 0.1566, 0.3978], ["P", "8b", 0.2068, 0.1224, 0.0387], ["P", "8b", 0.2077, 0.2421, 0.8875]]}}, "values": {"formation_energy_eV_per_atom": -0.568, "energy_above_hull_meV_per_atom": 0, "cohesive_energy_eV_per_atom": 4.3, "band_gap_eV": 1.09, "gap_is_direct": false, "least_direct_gap_eV": 1.1, "density_g_per_cm3": 3.34, "volume_Å3_per_atom": 21.02, "magnetic_order": "none", "dimensions_of_bonding": 3, "is_polar": true, "nearest_neighbours_Å": {"Si–P": 2.18, "P–P": 2.19, "La–P": 2.97}, "neighbours": {"La1, La3 and La4": "9 P at 2.97 to 3.31 Å [more P from 3.69 Å]", "La2": "10 P at 3.02 to 3.54 Å", "Si1, Si2 and Si3": "4 P at 2.18 to 2.28 Å [SiP₄, with angles of 95 to 128°]", "Si4": "4 P at 2.21 to 2.30 Å [SiP₄ tetrahedron, angles 101 to 123°]", "P1, P4, P14 and P15": "2 Si at 2.18 to 2.27 Å (95 to 105° apart) and 2 La at 3.02 to 3.29 Å", "P2 and P7": "3 P at 2.19 to 2.21 Å and 1 La at 3.12 to 3.31 Å", "P3, P8 and P10": "1 P at 2.20 to 2.21 Å, 2 Si at 2.24 to 2.30 Å and 1 La at 3.23 to 3.54 Å", "P5 and P6": "2 P at 2.20 to 2.21 Å (92 to 99° apart) and 2 La at 2.97 to 3.32 Å", "P9": "1 P at 2.19 Å, 2 Si at 2.25 and 2.28 Å and 1 La at 3.14 Å", "P11 and P12": "2 P at 2.21 to 2.22 Å, 1 Si at 2.26 to 2.27 Å and 1 La at 3.07 to 3.27 Å", "P13 and P16": "1 P at 2.21 to 2.22 Å, 1 Si at 2.21 to 2.22 Å (P–P–Si 95 to 100°) and 2 La at 3.03 to 3.25 Å"}, "shortest_distances_of_other_pairs_Å": {"Si–Si": 3.28, "La–Si": 3.69}, "lowest_mixture_of_other_formulas": [{"formula": "SiP2", "space_group": "Pbam", "share_of_atoms": 0.417, "formation_energy_eV_per_atom": -0.158, "structure_is_from": "the Materials Project"}, {"formula": "LaSiP3", "space_group": "Pna2_1", "share_of_atoms": 0.417, "formation_energy_eV_per_atom": -0.874, "structure_is_from": "the Materials Project"}, {"formula": "LaP5", "space_group": "P2_1/m", "share_of_atoms": 0.167, "formation_energy_eV_per_atom": -0.693, "structure_is_from": "the Materials Project"}], "energy_above_that_mixture_meV_per_atom": -23}, "notes_on_the_results": {"notes": ["Through its 9 to 10 P, each La shares edges with 2 to 3 La and 0 to 2 Si, and corners with 1 to 3 La and 8 to 12 Si. Through its 4 P, each Si shares an edge with 0 to 1 La, and corners with 4 to 6 La and 3 Si (Si–P–Si 95 to 113°).", "The relaxed crystal is itself among the listed phases, one from the Materials Project, and the Materials Project or the COD lists a sample in its space group.", "No moments survive from a start with parallel spins.", "The band gap is indirect, from Γ to a point near k = (0, 0.67, 0). At their nearest, the two edges' k-points lie 0.15 Å⁻¹ apart. The least direct gap lies at a point near k = (0, 0.67, 0). Here k is in the reciprocal axes of the conventional cell.", "At its size, the gap in r²SCAN is typically 20 to 40% too narrow, by our tests, and can be under half the real one."]}, "run_times": {"relaxation_and_ground_state": ["The learned potential PET-MAD, first guess at the structure, which DFT may not use (72 atoms): 12 s on 4 vCPUs (Intel Xeon).", "r²SCAN single point (72 atoms, 15 k-points, spin-polarised): 4 s on one H100 GPU.", "r²SCAN single point (72 atoms, 36 k-points): 39 s on 16 vCPUs (AMD EPYC).", "r²SCAN relaxation (72 atoms, 15 k-points, 6 steps): 6.0 min on 4 vCPUs (Intel Xeon Platinum 8259CL).", "r²SCAN single point with band energies (72 atoms, 15 k-points, bands at 24 k-points): 5 s on one H100 GPU.", "r²SCAN single point with band energies, 2 runs (72 atoms, 15 k-points): 2.9 min (bands at 7 k-points) and 3.0 min (bands at 13 k-points) on 4 vCPUs (Intel Xeon).", "Together these used 59 vCPU-minutes and 9 s of an H100."]}}